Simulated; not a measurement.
{"film": "amorphous In–Ga–Zn oxide (In:Ga:Zn = 1:3:6)", "defect": "one H in an oxygen vacancy", "method": "Plane-wave PAW DFT in VASP 6.6.1, with the potentials In_d, Ga_d_GW, Zn, O and H, at 450 eV, in a periodic amorphous cell of about 72 metal atoms, made self-consistent at the one k-point (¼, ¼, ¼). Each run begins with a rough one in PBEsol, which in a charged cell gives a BRMIX warning, as it starts from neutral atoms. Every run is a single point at a structure that r²SCAN relaxed in our DFT code, in a cell that a learned potential had quenched. A defect's structure is a minimum from a search about one site. It needn't be the lowest there, nor its charge the stable one. The cell has one defect for about 100 O, and a uniform background cancels any charge. Its O are matched to the perfect film's by the least movement, which also names any vacant site, and a distance from the defect is from the nearest of that site and its H. r²SCAN and LAK are meta-GGAs, and HSE06 is a screened hybrid. A hyperfine coupling, as ESR or ENDOR sees it, is between the cell's one unpaired electron and a nucleus, with the atoms at rest, scalar relativity and no spin–orbit coupling. It has an isotropic (Fermi contact) part and a dipolar one, and its principal values include both. The core's polarisation is included for O, and left out for the metals. The nuclear g-factors are 5.586 for ¹H, −0.758 for ¹⁷O, 1.231 for ¹¹⁵In, 1.344 for ⁶⁹Ga and 0.350 for ⁶⁷Zn, from PySCF's table. An atom's spin is that within its own sphere, so the atoms' spins add up to less than one, and H's small sphere holds only about 37% of a neutral H atom's. The spread is the share of the atoms over which the spin lies, by the participation ratio of their spins' sizes. The pattern's standard deviation is that in field of all the ESR lines together, resolved splittings included, from the couplings of all the cell's In, Ga and H, taken as those isotopes, over all directions, at a g of 2 and in a much greater field. It isn't one line's width, and where one nucleus gives most of it, ESR may see separate lines. In, Ga and Zn count as bonded to O within 2.65, 2.35 and 2.5 Å, and to H within 2.45, 2.2 and 2.25, and H to O within 1.3.", "film's_making": "The film is modelled by 8 cubic, periodic and stoichiometric cells of 154 atoms, with no surface and no hydrogen of their own. A learned potential cooled each from a melt, at 10 K/ps from 1,900 to 700 K, at no pressure. r²SCAN relaxed the cells to zero pressure, though a cube keeps a shear stress of about 1 GPa, and aged them: it put a vacancy (neutral, and +2) or a proton at each O, or a hydride beside each metal atom, relaxed, undid that and relaxed again, and kept any form that was over 0.04 eV lower with no O–O or metal–metal bond. A wider search can still find lower ones. A sputtered or ALD film isn't made so, and its structure may differ.", "known_errors": "Such a form is almost never the stable one, and many sites have none. Of about 2,100, 99% lay over the mean of the two neighbouring charges in HSE06, and a neutral H atom by 1.7 to 3.2 eV. In eight small radicals in r²SCAN, each element's largest principal values were on average within 3% of those of PySCF with all electrons. In another, whose spin lies in a p orbital of O, r²SCAN's isotropic part there was 50% too large, and HSE06's 4%. At a Zn with spin in its d shell, the core's term that is left out can exceed the isotropic coupling. In six defects' cells in r²SCAN, four k-points moved the largest isotropic coupling by at most 3%, though in three the gap closed, so a larger cell, which wasn't tried, might not hold the electron so. LAK's and HSE06's values are at r²SCAN's structure, and would differ at their own. No second code has repeated a film.", "lab_check": "Against the largest principal values at ten nuclei, of interstitial Zn in ZnSe, H in CaF₂, muonium in MgO and the radicals ZnH, GaO and InO, HSE06's median miss was 5%, with eight within 30%, which passes our bars of 15% and three quarters. r²SCAN's was 5%, and LAK's 6%. But the only Ga and In among them, in GaO and InO, were 46 and 68% too small in HSE06, 30 and 44% in r²SCAN, and 10 and 12% in LAK. We found no measured coupling of a vacancy, or in a film.", "series": "Hyperfine couplings: single H atoms in oxygen vacancies in amorphous In–Ga–Zn oxide (In:Ga:Zn = 1:3:6)", "cell": {"name": "cell 4, site 108, from a later search", "atoms_with_no_defect": "In7 Ga21 Zn42 O84", "side_Å": 12.47, "film's_density_g/cm³": 5.44}, "charge": "0", "hydrogen_is": "H on metal", "metals_about_the_vacant_site_in_the_perfect_film": "InGa2Zn", "atoms_within_4_Å_of_the_defect_or_described_below,_by_their_numbers_in_this_cell,_xyz_in_Å": "the vacant site: -0.13 0.39 -0.33; H 153: 0.00 0.00 0.00; Ga 20: 0.54 -1.38 -0.49; O 126: -0.30 2.08 -0.52; Zn 37: -1.84 0.69 -0.23; Ga 12: 1.06 1.75 -1.80; O 73: -0.39 -2.46 0.71; In 0: 0.97 2.35 1.25; O 97: 2.33 1.78 -0.35; O 103: 2.42 -1.28 -0.73; O 135: -2.54 -1.10 -0.98; O 93: -0.11 -2.03 -2.08; O 124: -2.54 0.94 1.54; O 114: 1.39 0.45 -3.03; O 122: 0.51 1.20 2.87; Ga 21: -1.63 -1.17 -2.64; Zn 32: -1.31 0.60 2.94; O 82: -2.81 1.98 -1.33; O 147: -1.47 0.42 -3.45; Zn 35: -1.54 3.54 -0.92; Zn 57: 3.55 0.22 -0.05; Zn 54: -2.19 -2.92 -0.20; Zn 64: -1.35 -2.33 2.52; In 3: 2.89 -1.00 -2.98; Zn 43: 0.35 4.25 -3.01", "about_this_form": ["In r²SCAN this form's highest filled level lies over the conduction edge or within 0.3 eV of it, so in a larger cell the band may take its electrons."], "electrons": "one more than O²⁻, OH⁻, H⁻ and H₂ need", "spin's_spread": {"r²SCAN": 0.054, "LAK": 0.047, "HSE06": 0.042}, "atom_with_the_most_spin_in_its_sphere": {"r²SCAN": "Ga 12", "LAK": "Ga 12", "HSE06": "Ga 12"}, "nuclei,_which_are_any_H_and_the_atoms_with_the_most_spin_or_contact_density": [{"nucleus": "¹H of atom 153", "neighbours_(and_how_many_O_each_metal_has)": "Ga at 1.56 Å (3 O), Zn at 1.98 Å (4 O); nearest O at 2.17 and 2.59 Å", "spin_in_s,_p_and_d": {"r²SCAN": "0.003 0.000 0.000", "LAK": "0.003 0.000 0.000", "HSE06": "0.002 0.000 0.000"}, "isotropic_coupling_MHz": {"r²SCAN": 13.6, "LAK": 11.2, "HSE06": 9.7}, "principal_values_MHz": {"r²SCAN": [12.0, 13.3, 15.6], "LAK": [9.4, 10.8, 13.4], "HSE06": [7.9, 9.3, 12.0]}}, {"nucleus": "⁶⁹Ga of atom 12", "neighbours": "O at 1.82, 1.89 and 1.93 Å; nearest metal Zn at 2.72 Å", "from_the_defect_Å": 2.33, "in_the_perfect_film": "O at 1.81, 1.82, 1.90 and 1.92 Å; nearest metal Zn at 2.83 Å", "moved_from_there_Å": 1.18, "spin_in_s,_p_and_d": {"r²SCAN": "0.106 0.086 0.012", "LAK": "0.115 0.093 0.012", "HSE06": "0.119 0.095 0.016"}, "isotropic_coupling_MHz": {"r²SCAN": 2093, "LAK": 2273, "HSE06": 2323}, "principal_values_MHz": {"r²SCAN": [2034, 2040, 2204], "LAK": [2207, 2212, 2402], "HSE06": [2257, 2263, 2447]}}, {"nucleus": "¹⁷O of atom 126", "neighbours_(and_how_many_O_each_metal_has)": "Ga at 1.89 Å (3 O), Zn at 1.96 Å (4 O), Zn at 2.10 Å (4 O), In at 2.20 Å (5 O); H at 2.17 Å", "from_the_defect_Å": 1.71, "in_the_perfect_film": "Ga at 1.81 Å (4 O), Zn at 2.03 Å (5 O), Zn at 2.03 Å (5 O), In at 2.49 Å (6 O)", "moved_from_there_Å": 1.31, "spin_in_s,_p_and_d": {"r²SCAN": "0.008 0.062 0.000", "LAK": "0.009 0.067 0.000", "HSE06": "0.010 0.062 0.000"}, "isotropic_coupling_MHz": {"r²SCAN": -76, "LAK": -80, "HSE06": -85}, "principal_values_MHz": {"r²SCAN": [-63, -63, -101], "LAK": [-68, -68, -105], "HSE06": [-71, -72, -111]}}, {"nucleus": "¹⁷O of atom 114", "neighbours_(and_how_many_O_each_metal_has)": "Ga at 1.82 Å (3 O), Zn at 2.06 Å (5 O), In at 2.10 Å (5 O)", "from_the_defect_Å": 3.1, "in_the_perfect_film": "Ga at 1.82 Å (4 O), Zn at 1.97 Å (5 O), In at 2.03 Å (6 O)", "moved_from_there_Å": 0.3, "spin_in_s,_p_and_d": {"r²SCAN": "0.008 0.045 0.000", "LAK": "0.008 0.051 0.000", "HSE06": "0.008 0.046 0.000"}, "isotropic_coupling_MHz": {"r²SCAN": -70.4, "LAK": -70.8, "HSE06": -75.2}, "principal_values_MHz": {"r²SCAN": [-60.7, -61.0, -89.5], "LAK": [-60.9, -61.2, -90.3], "HSE06": [-64.7, -65.4, -95.4]}}, {"nucleus": "⁶⁷Zn of atom 43", "neighbours": "O at 1.95, 1.97, 2.00 and 2.12 Å; nearest metal Zn at 2.82 Å", "from_the_defect_Å": 4.72, "in_the_perfect_film": "O at 2.01, 2.03, 2.03, 2.14 and 2.16 Å; nearest metal Zn at 2.84 Å", "moved_from_there_Å": 0.23, "spin_in_s,_p_and_d": {"r²SCAN": "0.008 0.011 0.015", "LAK": "0.007 0.012 0.015", "HSE06": "0.010 0.014 0.014"}, "isotropic_coupling_MHz": {"r²SCAN": 35.3, "LAK": 29.2, "HSE06": 41.6}, "principal_values_MHz": {"r²SCAN": [30.0, 32.3, 43.5], "LAK": [23.6, 25.6, 38.5], "HSE06": [36.0, 38.1, 50.6]}}, {"nucleus": "¹¹⁵In of atom 3", "neighbours": "O at 2.10, 2.10, 2.11, 2.28 and 2.32 Å; nearest metal Zn at 3.11 Å", "from_the_defect_Å": 4.26, "in_the_perfect_film": "O at 2.03, 2.08, 2.19, 2.46, 2.48 and 2.50 Å; nearest metal Ga at 3.16 Å", "moved_from_there_Å": 0.51, "spin_in_s,_p_and_d": {"r²SCAN": "0.011 0.003 0.000", "LAK": "0.010 0.003 0.000", "HSE06": "0.011 0.003 0.000"}, "isotropic_coupling_MHz": {"r²SCAN": 338, "LAK": 273, "HSE06": 299}, "principal_values_MHz": {"r²SCAN": [335, 335, 345], "LAK": [270, 270, 281], "HSE06": [295, 295, 307]}}, {"nucleus": "¹¹⁵In of atom 0", "neighbours": "O at 2.04, 2.08, 2.17, 2.20 and 2.25 Å; nearest metal Ga at 3.11 Å", "from_the_defect_Å": 2.75, "in_the_perfect_film": "O at 2.03, 2.05, 2.13, 2.42, 2.47 and 2.49 Å; nearest metal Zn at 3.19 Å", "moved_from_there_Å": 0.36, "spin_in_s,_p_and_d": {"r²SCAN": "0.006 0.001 0.000", "LAK": "0.006 0.000 0.000", "HSE06": "0.007 0.001 0.000"}, "isotropic_coupling_MHz": {"r²SCAN": 202, "LAK": 160, "HSE06": 191}, "principal_values_MHz": {"r²SCAN": [200, 201, 204], "LAK": [158, 159, 162], "HSE06": [189, 190, 194]}}], "ESR_pattern's_standard_deviation_mT": {"whole": {"r²SCAN": 93.4, "LAK": 96.8, "HSE06": 99.9}, "without_the_nucleus_that_adds_most": {"r²SCAN": 41.7, "LAK": 33.3, "HSE06": 37.0}}, "run_times": ["r²SCAN single point with spin, and hyperfine couplings, in VASP (154 atoms): 1,805 s on 16 vCPUs (AMD EPYC).", "LAK single point with spin, and hyperfine couplings, in VASP (154 atoms): 1,885 s on 16 vCPUs (AMD EPYC).", "HSE06 single point with spin, and hyperfine couplings, in VASP (154 atoms): 2,418 s on 32 vCPUs (Intel Xeon)."]}